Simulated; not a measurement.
{"material": "amorphous SiO₂/largely crystalline HfO₂ with an oxide layer of 75% Pr and 25% Sc", "family": "dipole layers between amorphous silica and largely crystalline hafnia", "design": {"dopant": "Pr", "codopant": "Sc", "share": 25}, "added_cations_1e14_per_cm2": {"Pr": 5.44, "Sc": 1.81}, "method": "Learned potentials made this structure. NEP89 quenched the two films, and PET-MAD relaxed them, and then, with every mass set to 25 u, melted the middle of the stack at 5000 K, held it at 3200 K for 4.5 ps, cooled it to 1400 K in 9 ps and then to 100 K, and relaxed it. r²SCAN in our DFT code at 500 eV (PAW, Γ point, dipole correction) then relaxed it for up to 12 steps, towards 0.12 eV/Å. Atoms tagged 0 stayed where the potentials put them, and those tagged 2 moved as one body. The undoped stacks' and crystalline oxides' values were calculated beforehand in our DFT code, with the same PAW files. A threshold shift is the vacuum step of a blank, which is the same stack with a layer of HfO₂, less this stack's. The learned potential is poor for open 4f shells, so it melted La in place of Pr, and only the DFT relaxation tells the two apart. There Pr is trivalent, with its 4f electrons held in the core, so their levels are left out of the gap.", "check_against_measurements": "This method missed its check: for six elements, differences between mean shifts were 0.32 V off, where 0.25 was allowed and predicting no change gives 0.44. That supports a large change's direction, and not its size. The other quantities are unchecked. No measured shift was compared for Pr. Measured with Sc alone, in other stacks: −0.05 V for a whole film of its oxide, with fixed charge taken out (Adachi et al., ECS Transactions 11(4), 157, 2007).", "limits": "There is no silicon channel, gate metal or fixed charge, and the layer was put at the interface by hand. The potentials have no explicit long-range electrostatics. PET-MAD's energies favour large dipoles more than r²SCAN's do, so it probably exaggerates differences between layers. The slab's free faces can set its gap. The melt's height is fixed by an assumed volume for each oxide, which the added thickness mostly repeats.", "note": "This is one small glass. Its step scatters from glass to glass by 0.6 to 1.2 V, depending on the layer, so only the mean of many is a prediction. A state's shares are as our DFT code divides it among the atoms, and another division would give other shares.", "caution": "Some of these results are doubtful; see the notes after them.", "zero_of_the_shifts": "The blank only adds HfO₂ to HfO₂, which should shift nothing, yet its vacuum step lies 0.26 ± 0.05 V from that of the stack with no layer, for an unknown cause. So the zero of these shifts is unsure by about that much, and those from the blank were mostly more negative than the measured ones.", "threshold_shift_of_all_cells_V": {"mean": -0.651, "standard_error": 0.072, "cells": 128, "mean_from_the_stack_with_no_layer": -0.387}, "r2SCAN": {"vacuum_step_hafnia_less_silica_eV": -1.086, "slab_gap_eV": 4.348, "highest_filled_state_shares": {"O": 0.95, "Si": 0.02, "Hf": 0.02, "Pr": 0.02, "Sc": 0.0}, "lowest_empty_state_shares": {"O": 0.4, "Si": 0.0, "Hf": 0.27, "Pr": 0.28, "Sc": 0.04}, "threshold_shift_V": -0.81, "largest_force_left_eV_per_angstrom": 0.093, "dopants": {"Pr": {"effective_coordination_number": 4.57, "oxygen_bond_angstrom": 2.348, "share_of_its_oxygens_on_Si": 0.68, "share_of_its_oxygens_on_Hf": 0.32}, "Sc": {"effective_coordination_number": 5.23, "oxygen_bond_angstrom": 2.103, "share_of_its_oxygens_on_Si": 0.17, "share_of_its_oxygens_on_Hf": 0.83}}, "Si_O_Si_bridges": 39, "oxygens_on_one_Si": 18, "O_O_bonds": 0}, "structure_from_the_learned_potentials": {"cell_angstrom": [10.5, 10.5, 29.0], "elements": "O O O O Si Si O Si Si Si Si O O Si O O O O Si O O O Si O O O Si Si O Si Si Si Si O O O O Si O O O Si O Si O O O O Si O O O O O O Si Si O Si O O O O O Si O O O O Si O O Hf O O O O O O O O O O O O O O Hf O Hf O Hf O O Hf O O O O O Hf Hf O Hf O O O O O Hf O Hf Hf Hf O Hf O Hf O Hf O O O O O O Hf Hf Hf O Hf O O O Hf Hf Hf O O O O Hf Hf O Pr O O O Pr Pr O Sc Pr Sc O Pr O O O O O O O Pr", "tags": "11100110101111110100100100100100010101110111101110000011010011101010010111211112112221122211221212112121222222211222121212121112221211212112111211111111111111111111", "positions_angstrom": [[1.828, 4.949, 11.036], [9.506, 8.057, 11.622], [2.893, 5.756, 13.163], [1.158, 9.436, 7.128], [10.282, 9.322, 7.935], [6.379, 6.347, 15.155], [2.934, 10.249, 12.935], [3.871, 9.848, 6.443], [3.392, 5.162, 11.723], [7.702, 5.45, 6.394], [4.194, 0.065, 9.332], [4.187, 6.372, 10.818], [0.578, 6.824, 9.76], [5.436, 3.814, 16.492], [5.59, 6.085, 19.951], [5.54, 4.879, 15.273], [6.388, 6.367, 6.195], [10.396, 9.36, 9.519], [8.786, 3.986, 8.787], [4.925, 8.612, 6.273], [10.292, 4.404, 9.238], [4.45, 1.598, 8.764], [5.206, 7.167, 6.956], [0.345, 6.152, 20.319], [5.641, 7.363, 8.521], [8.546, 9.056, 5.355], [7.24, 10.389, 14.58], [4.771, 2.083, 7.251], [7.656, 3.997, 5.66], [1.089, 5.304, 9.618], [1.164, 9.407, 5.517], [3.706, 4.853, 7.851], [9.131, 0.048, 5.758], [4.956, 4.833, 8.892], [3.899, 6.18, 6.915], [7.928, 3.581, 10.091], [9.299, 10.493, 7.387], [7.694, 4.544, 11.385], [7.783, 1.467, 14.445], [6.646, 9.998, 13.134], [9.624, 7.906, 7.474], [0.614, 1.632, 12.949], [1.618, 8.642, 11.292], [8.335, 2.755, 13.643], [5.382, 10.062, 10.257], [0.422, 7.996, 5.109], [2.973, 0.358, 10.406], [6.691, 5.796, 10.743], [5.4, 6.142, 9.726], [3.931, 3.467, 7.019], [6.352, 2.299, 7.119], [4.395, 0.877, 6.208], [0.125, 0.099, 5.051], [2.744, 9.601, 5.258], [0.889, 0.59, 14.253], [2.078, 10.161, 11.528], [9.46, 7.758, 5.839], [9.572, 2.144, 12.765], [7.792, 2.586, 6.465], [8.871, 6.288, 5.618], [5.147, 7.382, 15.308], [7.23, 3.427, 12.577], [7.168, 6.662, 13.784], [8.246, 1.367, 5.476], [2.145, 9.957, 14.399], [8.867, 2.793, 7.676], [9.007, 5.246, 11.917], [2.251, 5.004, 8.55], [7.91, 5.144, 8.0], [0.215, 8.176, 10.595], [3.472, 9.816, 8.031], [0.812, 0.652, 11.684], [1.838, 2.628, 18.361], [0.447, 5.807, 15.454], [1.394, 9.608, 23.946], [3.029, 7.787, 18.228], [0.373, 4.838, 18.196], [3.157, 10.252, 15.61], [3.129, 6.168, 20.351], [6.637, 6.109, 23.949], [6.302, 10.281, 15.887], [0.702, 2.839, 16.612], [1.709, 7.857, 22.129], [9.452, 9.612, 23.896], [9.448, 6.116, 23.904], [5.613, 2.706, 19.877], [0.391, 2.759, 19.84], [5.489, 0.86, 23.517], [4.239, 4.367, 21.936], [8.081, 6.113, 22.427], [3.057, 9.628, 20.163], [4.472, 7.915, 19.776], [4.239, 0.86, 21.931], [6.965, 4.362, 22.133], [7.035, 6.28, 18.445], [6.964, 0.861, 22.133], [2.903, 4.499, 18.417], [4.195, 6.12, 23.894], [8.295, 6.125, 20.138], [8.408, 0.904, 18.253], [5.493, 4.361, 23.521], [4.393, 0.844, 19.781], [6.963, 7.861, 22.135], [4.423, 4.396, 19.796], [1.712, 0.86, 22.129], [9.491, 0.861, 21.943], [9.451, 2.611, 23.898], [6.638, 9.611, 23.949], [1.71, 4.363, 22.123], [2.827, 9.609, 22.413], [4.196, 9.612, 23.886], [9.738, 0.881, 19.856], [1.678, 9.564, 18.389], [0.246, 0.859, 23.524], [9.49, 4.363, 21.944], [5.489, 7.86, 23.521], [3.106, 0.856, 18.118], [0.247, 4.36, 23.524], [5.75, 0.82, 18.199], [0.244, 7.858, 23.527], [0.619, 0.89, 18.337], [1.393, 6.106, 23.947], [8.353, 9.644, 20.268], [1.394, 2.613, 23.94], [5.673, 4.609, 17.945], [3.094, 2.573, 20.197], [7.108, 2.507, 18.536], [2.83, 6.111, 22.416], [8.079, 9.611, 22.425], [4.196, 2.612, 23.885], [9.668, 4.409, 19.829], [6.638, 2.611, 23.945], [8.385, 4.205, 18.171], [5.577, 9.638, 20.09], [8.081, 2.611, 22.423], [9.664, 7.887, 19.84], [2.828, 2.612, 22.411], [5.868, 7.915, 18.257], [8.372, 2.595, 20.272], [9.492, 7.858, 21.943], [0.588, 9.574, 16.62], [1.753, 6.179, 18.882], [4.667, 0.974, 16.193], [4.238, 7.859, 21.933], [9.72, 7.808, 16.046], [4.22, 3.803, 11.734], [4.074, 2.947, 16.601], [1.657, 8.423, 14.424], [3.064, 6.792, 15.222], [4.921, 1.604, 12.23], [8.617, 9.585, 14.975], [6.976, 9.618, 18.637], [7.313, 8.08, 12.059], [9.938, 4.364, 16.477], [0.363, 9.568, 19.951], [9.89, 0.923, 16.212], [0.514, 7.684, 18.245], [7.498, 6.292, 16.368], [4.862, 1.596, 14.339], [1.505, 2.926, 13.125], [9.055, 3.755, 14.69], [6.616, 2.7, 16.547], [8.412, 7.958, 18.219], [0.423, 4.936, 13.169]]}, "structure_after_r2SCAN": {"cell_angstrom": [10.5, 10.5, 29.0], "elements": "O O O O Si Si O Si Si Si Si O O Si O O O O Si O O O Si O O O Si Si O Si Si Si Si O O O O Si O O O Si O Si O O O O Si O O O O O O Si Si O Si O O O O O Si O O O O Si O O Hf O O O O O O O O O O O O O O Hf O Hf O Hf O O Hf O O O O O Hf Hf O Hf O O O O O Hf O Hf Hf Hf O Hf O Hf O Hf O O O O O O Hf Hf Hf O Hf O O O Hf Hf Hf O O O O Hf Hf O Pr O O O Pr Pr O Sc Pr Sc O Pr O O O O O O O Pr", "tags": "11100110101111110100100100100100010101110111101110000011010011101010010111211112112221122211221212112121222222211222121212121112221211212112111211111111111111111111", "positions_angstrom": [[1.744, 5.154, 11.021], [9.258, 8.247, 11.466], [2.734, 6.115, 13.095], [1.158, 9.436, 7.128], [10.282, 9.322, 7.935], [6.056, 7.175, 14.834], [2.669, 10.613, 12.968], [3.871, 9.848, 6.443], [3.262, 5.444, 11.702], [7.702, 5.45, 6.394], [4.178, 0.058, 9.327], [4.085, 6.567, 10.737], [0.542, 6.957, 9.746], [5.065, 4.699, 16.223], [5.191, 7.015, 19.679], [5.124, 5.747, 14.98], [6.388, 6.367, 6.195], [10.417, 9.484, 9.496], [8.786, 3.986, 8.787], [4.925, 8.612, 6.273], [10.282, 4.48, 9.191], [4.45, 1.598, 8.764], [5.206, 7.167, 6.956], [-0.067, 7.104, 20.108], [5.641, 7.363, 8.521], [8.546, 9.056, 5.355], [6.9, 10.986, 14.566], [4.771, 2.083, 7.251], [7.656, 3.997, 5.66], [1.052, 5.418, 9.573], [1.164, 9.407, 5.517], [3.706, 4.853, 7.851], [9.131, 0.048, 5.758], [4.916, 4.863, 8.932], [3.899, 6.18, 6.915], [7.877, 3.667, 10.072], [9.299, 10.493, 7.387], [7.619, 4.772, 11.259], [7.463, 2.057, 14.489], [6.356, 10.632, 13.073], [9.624, 7.906, 7.474], [0.285, 1.91, 12.709], [1.405, 8.832, 11.427], [8.119, 3.12, 13.474], [5.405, 9.976, 10.168], [0.422, 7.996, 5.109], [2.997, 0.346, 10.445], [6.631, 5.974, 10.671], [5.326, 6.218, 9.718], [3.931, 3.467, 7.019], [6.352, 2.299, 7.119], [4.395, 0.877, 6.208], [0.125, 0.099, 5.051], [2.744, 9.601, 5.258], [0.526, 0.964, 14.064], [1.904, 10.365, 11.533], [9.46, 7.758, 5.839], [9.186, 2.232, 12.603], [7.792, 2.586, 6.465], [8.871, 6.288, 5.618], [4.848, 8.236, 15.019], [7.007, 3.785, 12.465], [6.775, 7.351, 13.416], [8.246, 1.367, 5.476], [1.828, 10.473, 14.446], [8.867, 2.793, 7.676], [8.981, 5.381, 11.748], [2.251, 5.004, 8.55], [7.91, 5.144, 8.0], [0.084, 8.296, 10.594], [3.472, 9.816, 8.031], [0.684, 0.939, 11.47], [1.476, 3.515, 18.117], [-0.056, 6.494, 15.127], [0.96, 10.588, 23.677], [2.632, 8.705, 18.019], [-0.224, 6.0, 17.861], [2.828, 11.024, 15.566], [2.719, 7.093, 20.087], [6.203, 7.089, 23.68], [5.944, 10.97, 15.882], [0.306, 3.782, 16.452], [1.275, 8.837, 21.86], [9.018, 10.592, 23.627], [9.014, 7.097, 23.635], [5.197, 3.697, 19.606], [-0.032, 3.775, 19.504], [5.055, 1.84, 23.248], [3.805, 5.347, 21.667], [7.647, 7.093, 22.158], [2.658, 10.601, 19.93], [4.088, 8.839, 19.507], [3.805, 1.84, 21.662], [6.531, 5.342, 21.864], [6.645, 7.194, 18.147], [6.53, 1.841, 21.864], [2.414, 5.453, 18.104], [3.761, 7.1, 23.625], [7.865, 7.11, 19.885], [8.075, 1.879, 17.934], [5.059, 5.341, 23.252], [4.023, 1.796, 19.548], [6.529, 8.842, 21.866], [3.984, 5.364, 19.506], [1.278, 1.84, 21.86], [9.057, 1.841, 21.674], [9.017, 3.591, 23.629], [6.204, 10.592, 23.68], [1.276, 5.344, 21.854], [2.393, 10.589, 22.144], [3.762, 10.592, 23.617], [9.335, 1.828, 19.586], [1.315, 10.488, 18.197], [-0.188, 1.839, 23.255], [9.056, 5.344, 21.675], [5.055, 8.841, 23.252], [2.76, 1.801, 17.895], [-0.187, 5.34, 23.256], [5.391, 1.8, 17.975], [-0.19, 8.838, 23.258], [0.265, 1.805, 18.121], [0.959, 7.086, 23.678], [7.928, 10.618, 19.959], [0.96, 3.593, 23.671], [5.167, 5.608, 17.619], [2.679, 3.55, 19.938], [6.732, 3.433, 18.303], [2.396, 7.091, 22.147], [7.645, 10.591, 22.156], [3.762, 3.592, 23.616], [9.231, 5.403, 19.562], [6.204, 3.591, 23.676], [7.88, 5.185, 17.973], [5.176, 10.572, 19.755], [7.647, 3.591, 22.154], [9.221, 8.866, 19.587], [2.394, 3.593, 22.142], [5.456, 8.815, 17.965], [7.961, 3.542, 20.016], [9.058, 8.838, 21.674], [0.346, 10.479, 16.393], [1.3, 7.129, 18.653], [4.302, 1.777, 16.061], [3.804, 8.84, 21.664], [9.572, 8.593, 15.878], [4.081, 4.089, 11.728], [3.722, 3.806, 16.313], [1.434, 8.914, 14.593], [2.912, 7.22, 15.108], [4.663, 1.935, 12.146], [8.277, 10.217, 14.948], [6.563, 10.522, 18.221], [7.003, 8.794, 11.729], [9.419, 5.206, 16.223], [-0.053, 10.53, 19.742], [9.603, 1.786, 15.97], [0.126, 8.681, 18.065], [7.17, 7.095, 16.049], [4.604, 2.249, 14.227], [1.105, 3.236, 12.921], [8.956, 4.109, 14.44], [6.316, 3.689, 16.31], [8.017, 8.861, 17.92], [0.272, 5.336, 13.092]]}, "notes_on_the_results": {"known_limit": "Where our DFT code holds a lanthanide's 4f shell in the core, it uses pslibrary's PAW files with an added f projector. That projector was set by agreement with VASP, so a repeat in VASP isn't wholly independent. "}, "run_times": ["melt and quench of 2 cells with the learned potential PET-MAD, 64 runs (164 atoms): 2,229 to 6,141 s each on 4 vCPUs (AMD EPYC, Intel Xeon).", "r²SCAN relaxation in our DFT code, 128 runs (164 atoms): 141 to 1,591 s each on 16 vCPUs (AMD EPYC, Intel Xeon).", "HSE06 single point in our DFT code, 4 runs (164 atoms): 401 to 1,098 s each on 16 vCPUs (AMD EPYC, Intel Xeon)."]}